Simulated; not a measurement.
{"formula": "Ca3CoIn3Sn2", "space_group": "P-62m", "property": "magnetocrystalline anisotropy and orbital moments", "method": {"name": "r²SCAN with spin–orbit coupling, in the projected form, by second variation, summed by tetrahedra", "program": "dft", "known_error": "On 20 ferromagnetic metals in our tests, given their measured structures and orders, it had the measured easy direction for 16 and the anisotropy constant within a factor of two for 10, but another order can reverse its sign. r²SCAN has no unique form for spins that can tilt. On 60 random magnets with small cells, in the DFT code but with smearing, older PAW data and coarser k-meshes, the spin–orbit part in its multicollinear form, which we trust less, differed from the projected form's by a median of 21%, and had the other sign for 6. In the projected form, second variation came within 10% of self-consistent runs for 56 of the 58 of those that had both."}, "notes": ["The anisotropy is for 0 K, and includes the dipolar energy. We haven't tested the orbital moments against measurements.", "The remaining notes are on the crystal's structure and ground state.", "r²SCAN puts the magnetic metals Cr, Fe and Co too low in energy beside many of their compounds, so one that has been made can seem unstable, most of all where that element is among its competing phases."], "caution": "The crystal's structure or ground state is in some doubt; see the notes after the results.", "values": {"anisotropy_constant_MJ_per_m3": -0.33, "anisotropy_energy_meV_per_magnetic_atom": -0.45, "easy_plane_at_right_angles_to": "c", "direction_is_clear_of_the_k_point_error": true, "orbital_moments_μB": {"spins along c": {"Co": 0.086}, "spins along [120]": {"Co": 0.117}}}, "structure": {"cell": {"a": 8.078, "c": 3.939}, "sites": [["Ca", "3f", 0.3857, 0, 0], ["Co", "1a", 0, 0, 0], ["In", "3g", 0.7661, 0, 0.5], ["Sn", "2d", "1/3", "2/3", 0.5]], "relaxed_in": "r²SCAN", "starting_structure": "a calculated one from the Alexandria database"}, "ground_state": {"method": "r²SCAN", "program": "dft", "energy_above_hull_meV_per_atom": 121, "magnetic_order": "antiferromagnetic"}, "notes_on_the_results": {"notes": ["In the calculated order, spins are opposed in all of the Co–Co pairs at 3.94 Å. The real crystal's pattern can be another.", "Spin–orbit coupling is added to the collinear state by second variation. In r²SCAN the spin moments within atomic spheres are Co ±1.38 μB.", "The spins lie in the plane at right angles to c. Along c they cost 0.45 meV per magnetic atom more, so K = −0.327 MJ/m³, to within about 0.033 from the k-points and how they are summed. The order has less symmetry than the crystal, and this is for the domain whose spins are reversed by the shortest step along [110] and kept by that along a.", "In meV per magnetic atom, the energy along [120] less that along c is made of −0.46 from spin–orbit coupling in second variation with smearing, +0.01 from removing the smearing and +0.00 from the dipolar fields between the atoms (without a sample's shape). Half the change in each element's spin–orbit energy is Ca +0.00, Co −0.12, In −0.30, Sn −0.01. That splits what two elements cause together equally between them, and would add up to the first part if second order were exact.", "Orbital moments are means over a site's atoms, projected on orthogonalised (Löwdin) atomic orbitals, in second variation, and positive where parallel to the atom's spin.", "The dipolar part is summed over the spin density of the run without spin–orbit coupling. It leaves out each atom's field on itself, taking an atom to be all the points that lie nearest to it.", "In its projected form, r²SCAN sees the spin density only along the direction that is being tested, so a tilt of the spins away from that direction has no exchange field.", "The finest k-mesh has 1,000 points. The directions' energies are summed on it by tetrahedra, which have no smearing but converge more slowly with the k-mesh. The density, the spin and orbital moments and the elements' shares have a Gaussian smearing of 0.1 eV. The PAW data and the cutoff, of 561 eV, are the defaults of the DFT code.", "The remaining notes are on the crystal's structure and ground state.", "Only some starts reach its moments, and DFT often gives such a metal moments that the real one lacks, so this one's may not be real."]}, "run_times": {"this_property": ["r²SCAN single point (18 atoms, 5×5×5 k-mesh, spin-polarised): 4.5 min on 8 vCPUs (Intel Xeon).", "NumPy and SciPy, dipolar sum over the spin density: 14 s on 8 vCPUs (Intel Xeon).", "r²SCAN single point with force-theorem magnetic anisotropy, continued from the converged state (18 atoms, 5×5×5 k-mesh, 10×10×10 k-mesh for the non-self-consistent bands, spin-polarised): 30 min on 8 vCPUs (Intel Xeon).", "Together these used 4.6 vCPU-hours."]}}